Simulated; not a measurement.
{"formula": "Al2S3", "space_group": "C2/m", "property": "electric field gradients and quadrupole couplings", "method": {"name": "r²SCAN", "program": "dft", "known_error": "In our tests on 74 crystals, 83 quadrupole couplings of various elements lay typically 10% from the measured ones, and within 25% four times in five, though small ones can be far off."}, "notes": ["The gradients are for atoms at rest. Vzz is the tensor's principal value of largest size. A coupling is the size of eQVzz/h, for the isotope's tabulated quadrupole moment Q (Stone, IAEA, INDC(NDS)-0833, 2021). A site's number counts its element's sites in the structure's order.", "The remaining notes are on the crystal's structure and ground state.", "The gap in r²SCAN is typically 20 to 30% too narrow, by our tests."], "caution": "Some of these results are doubtful; see the notes after them.", "structure": {"cell": {"a": 6.029, "b": 10.427, "c": 6.093, "beta": 109.97}, "sites": [["Al", "2a", 0, 0, 0], ["Al", "2d", 0, 0.5, 0.5], ["Al", "4g", 0, 0.3442, 0], ["S", "4i", 0.2619, 0, 0.7453], ["S", "8j", 0.2472, 0.3403, 0.7729]], "relaxed_in": "r²SCAN", "starting_structure": "a calculated one from the Alexandria database"}, "values": {"sites": {"Al1": {"Vzz_1e21_V_per_m2": 3.91, "asymmetry": 0.0, "Vzz_axis": "towards a neighbouring S", "isotope": "27Al", "quadrupole_coupling_size_MHz": 13.9, "highest_NQR_line_MHz": 4.16}, "Al2": {"Vzz_1e21_V_per_m2": -0.88, "asymmetry": 0.15, "Vzz_axis": "towards a neighbouring S", "isotope": "27Al", "quadrupole_coupling_size_MHz": 3.13, "highest_NQR_line_MHz": 0.933}, "Al3": {"Vzz_1e21_V_per_m2": -1.78, "asymmetry": 0.35, "Vzz_axis": "towards a neighbouring S", "isotope": "27Al", "quadrupole_coupling_size_MHz": 6.32, "highest_NQR_line_MHz": 1.85}, "S1": {"Vzz_1e21_V_per_m2": 4.62, "asymmetry": 0.33, "isotope": "33S", "quadrupole_coupling_size_MHz": 7.75, "highest_NQR_line_MHz": 3.95}, "S2": {"Vzz_1e21_V_per_m2": 3.27, "asymmetry": 0.82, "isotope": "33S", "quadrupole_coupling_size_MHz": 5.49, "highest_NQR_line_MHz": 3.03}}}, "ground_state": {"method": "r²SCAN", "program": "dft", "energy_above_hull_meV_per_atom": 54, "magnetic_order": "none"}, "notes_on_the_results": {"notes": ["By Löwdin's projections, Al1's p orbital along the axis of Vzz holds 0.50 electrons, and the two across it 0.58 each on average; Al2's p orbital along the axis of Vzz holds 0.56 electrons, and the two across it 0.54 each on average; Al3's p orbital along the axis of Vzz holds 0.58 electrons, and the two across it 0.55 each on average. These counts move charge from anions to cations, so they compare only between sites with like neighbours, and to about 0.03 electron. In our tests an imbalance of under 0.2 electron followed the gradient poorly.", "Where the asymmetry is near 1, Vzz's sign and axis say little.", "The remaining notes are on the crystal's structure and ground state.", "The crystal lies 54 meV per atom above another structure of this formula, one from the Materials Project in space group I4_1/amd."]}, "run_times": {"this_property": ["r²SCAN single point with electric field gradients (10 atoms, 6×6×6 k-mesh): 13 s on 4 vCPUs (Intel Xeon).", "r²SCAN single point (10 atoms, 6×6×6 k-mesh): 20 s on 4 vCPUs (Intel Xeon).", "Together these used 2.2 vCPU-minutes."]}}